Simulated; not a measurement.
{"formula": "VSe4", "space_group": "C2/c", "property": "lattice thermal conductivity", "of": {"temperature_K": 600}, "method": {"name": "the phonons' Boltzmann equation with three-phonon, four-phonon and isotope scattering but none by spins, and wave-like tunnelling between branches, on forces from r²SCAN+rVV10", "program": "The DFT code, phono3py 4.13 and FourPhonon 1.3, with our own scripts for the force constants", "known_error": "In our test of r²SCAN+rVV10 near 300 K on 14 crystals of layers or chains, and none of molecules, it was typically a factor of 1.4 from the measured value, and mostly too high. None of those was a metal or a magnet, or held hydrogen."}, "notes": ["The conductivity is a mean over directions, for the perfect lattice as it is at 0 K, whether or not that survives to this temperature.", "The forces are those of the antiferromagnetic state that was calculated, at 0 K. Heat that the spins carry is left out, and so is their scattering of phonons. That scattering would lower the lattice's part, above all where the spins are disordered. In our test at 300 K, MnF₂, MnO and MnTe, and NiO and Fe₂O₃ with a U, came out at 0.7 to 1.4 times their measured conductivities, but Cr₂O₃ at 3.4 times.", "The strongest bonds set the cubic forces' share, which says little of a loosely held atom.", "The carriers' medians are weighted by the heat that each mode carries, and that of the free path needn't be the product of the other two. These medians follow whichever modes still carry the heat, so more scattering can raise them.", "Branches are counted from the lowest at each wavevector.", "The phonons' mesh has 350 wavevectors, and a listed mode's share of the heat is that of all its equivalent wavevectors together. The modes nearest Γ also stand for the longer waves that the mesh misses, so their shares, and those of the lowest frequencies, depend on the mesh. The four-phonon rates are sampled at random, so the lifetime and share of a mode that is scattered mostly that way can be far off.", "Tunnelling between branches is in the conductivity, and is left out of the shares of the heat and of the medians.", "An element's sites are numbered in the order in which the structure lists them.", "The heat capacity and the diffusivity too are the vibrations' alone.", "Wavevectors q are in the reciprocal axes of the conventional cell.", "The remaining notes are on the crystal's structure and ground state.", "Without a U, the gap in r²SCAN+rVV10 of a compound with moments on an open d shell can be several times too narrow.", "r²SCAN+rVV10 can choose the wrong magnetic order, or give one to a crystal that really has none."], "caution": "Some of these results are doubtful; see the notes after them.", "values": {"conductivity_W_per_m_K": 1.6, "conductivity_by_axis_W_per_m_K": {"a": null, "b": null, "c": null}, "principal_conductivities_W_per_m_K": [null, null, 3.9], "isotopically_pure_conductivity_W_per_m_K": 1.6, "conductivity_in_100_nm_grains_W_per_m_K": 1.3, "frequency_below_which_heat_is_carried_in_100_nm_grains_cm-1": {"50%": 41, "90%": 85}, "percent_of_heat_by_the_lowest_three_branches_in_100_nm_grains": 45, "lattice_thermal_diffusivity_mm2_per_s": 0.96, "isochoric_heat_capacity_MJ_per_m3_K": 1.66, "heat_carriers": {"median_free_path_nm": 16, "median_speed_km_per_s": 2.1, "median_lifetime_ps": 7.0, "percent_of_heat_capacity_that_carries_half_the_heat": 1.4}, "frequency_below_which_heat_is_carried_cm-1": {"50%": 33, "90%": 78}, "percent_of_heat_by_frequency_cm-1": {"0 to 20": 18, "20 to 30": 27, "30 to 40": 10, "40 to 50": 7, "50 to 60": 11, "60 to 70": 12, "70 to 80": 5, "80 to 90": 3, "90 to 100": 2, "over 100": 4}, "percent_of_heat_by_branch": {"1": 19, "2": 17, "3": 17, "4": 4, "5": 4, "6": 3, "7 to 60": 37}, "modes_that_carry_the_most_heat": [{"branch": 3, "at": "q = (1/5, 1/5, 0)", "equivalent_wavevectors": 4, "frequency_cm-1": 24, "speed_km_per_s": 4.1, "lifetime_ps": 31, "percent_of_heat": 5.4}, {"branch": 3, "at": "q = (1/5, 0, 0)", "equivalent_wavevectors": 2, "frequency_cm-1": 23, "speed_km_per_s": 4.4, "lifetime_ps": 37, "percent_of_heat": 3.6}, {"branch": 2, "at": "q = (0, 1/5, 1/7)", "equivalent_wavevectors": 4, "frequency_cm-1": 17, "speed_km_per_s": 2.5, "lifetime_ps": 22, "percent_of_heat": 1.5}, {"branch": 1, "at": "q = (1/5, 1/5, −1/7)", "equivalent_wavevectors": 4, "frequency_cm-1": 12, "speed_km_per_s": 2.6, "lifetime_ps": 20, "percent_of_heat": 1.4}, {"branch": 2, "at": "q = (0, 2/5, 1/7)", "equivalent_wavevectors": 4, "frequency_cm-1": 20, "speed_km_per_s": 2.9, "lifetime_ps": 19, "percent_of_heat": 1.4}, {"branch": 3, "at": "q = (0, 0, 1/7)", "equivalent_wavevectors": 2, "frequency_cm-1": 19, "speed_km_per_s": 3.2, "lifetime_ps": 20, "percent_of_heat": 1.4}, {"branch": 2, "at": "q = (1/5, 0, −1/7)", "equivalent_wavevectors": 2, "frequency_cm-1": 11, "speed_km_per_s": 2.9, "lifetime_ps": 23, "percent_of_heat": 1.4}, {"branch": 2, "at": "q = (1/5, 2/5, 0)", "equivalent_wavevectors": 4, "frequency_cm-1": 24, "speed_km_per_s": 3.0, "lifetime_ps": 15, "percent_of_heat": 1.1}], "heat_capacity_weighted_anharmonic_linewidth_percent_of_frequency": 4.8, "cubic_forces_at_classical_thermal_displacements_percent_of_harmonic": 27, "four_phonon_percent_of_heat_carrying_phonons_scattering": 15, "tunnelling_percent_of_conductivity": 11}, "structure": {"cell": {"a": 13.448, "b": 10.898, "c": 7.103, "beta": 109.99}, "sites": [["V", "8f", 0.1254, 0.2486, 0.3754], ["Se", "8f", 0.0182, 0.3542, 0.0296], ["Se", "8f", 0.0331, 0.1429, 0.0436], ["Se", "8f", 0.2202, 0.2096, 0.7511], ["Se", "8f", 0.2477, 0.0648, 0.5379]], "relaxed_in": "r²SCAN+rVV10", "starting_structure": "a guess, made by putting other elements into another crystal's structure, and relaxing or resizing it with learned potentials"}, "ground_state": {"method": "r²SCAN+rVV10", "program": "dft", "energy_above_hull_meV_per_atom": 5, "magnetic_order": "antiferromagnetic"}, "notes_on_the_results": {"notes": ["The force constants were fitted to the forces in 36 randomly displaced supercells, without the long-range forces of Born charges, which couldn't be calculated.", "The direction of the lowest principal value lies along b.", "The lowest value by direction isn't settled, since much of it is tunnelling between modes, which this method overestimates across weakly bound layers or chains. So only the highest counts as a value.", "The conductivity would be 19% higher without four-phonon scattering, and unchanged in the relaxation-time approximation.", "Our own correction for the longest sound waves, which phono3py's mesh samples poorly, gives 8% of the conductivity.", "The grains' walls are taken to scatter every phonon. The conductivity in grains includes 0.17 W/(m K) of tunnelling, which was calculated again with the walls' scattering added to the modes' widths.", "Tunnelling isn't calculated again for the mean values without four-phonon scattering and with one isotope of each element, but is held at 0.17 W/(m K).", "By the fitted force constants, the lowest optical mode at Γ is 34 cm⁻¹, with 100% of its kinetic energy on Se (33% on Se3 and 31% on Se4); and the lowest mode of the waves that double the cell, at the zone-boundary point q = (1, 0, 0), is 15 cm⁻¹, with 86% of its kinetic energy on Se (27% on Se1 and 21% on Se3) and 14% on V. Under 40 cm⁻¹ the fit can be off by tens of cm⁻¹, and can hide a weak instability. A mode can be low because its atoms are heavy, so these shares needn't show which atom is held most loosely.", "At 600 K its phonons are strongly damped. Heat then also shifts their frequencies, which is left out, and can change the value by a third or more.", "A separate calculation of its harmonic spectrum, by frozen waves, found no imaginary mode at its own wavevectors."]}, "run_times": {"this_property": ["Drawing of randomly displaced supercells: 2 s on 4 vCPUs (AMD EPYC).", "r²SCAN+rVV10 single point, 40 runs (spin-polarised): from 64 s (160 atoms, 1 k-point) to 8.7 min (200 atoms, 2×2×2 k-mesh) on 16 vCPUs (AMD EPYC), summing to 1.8 h.", "PBEsol+U single point, 3 runs (40 atoms, spin-polarised): from 12 s (12 k-points) to 34 s (48 k-points) on 16 vCPUs (AMD EPYC), summing to 61 s.", "PBEsol+U search for the lowest filling of the orbitals (40 atoms, 4 k-points, spin-polarised, light settings): 70 s on 4 vCPUs (AMD EPYC).", "PBEsol+U relaxation, 2 runs (40 atoms, spin-polarised): 51 s (54 k-points, 2 steps) and 66 s (24 k-points, 8 steps) on 16 vCPUs (AMD EPYC).", "PBEsol+U single point with band energies, 2 runs (40 atoms, 54 k-points, spin-polarised): 64 s (bands at 14 k-points) and 80 s (bands at 47 k-points) on 16 vCPUs (AMD EPYC).", "PBEsol+U DFPT permittivity and Born charges with their ground state (40 atoms, 54 k-points, spin-polarised): 2.3 h on 32 vCPUs (Intel Xeon).", "phono3py and FourPhonon, phonon Boltzmann transport with three-phonon scattering and randomly sampled four-phonon processes, after a fit of force constants to given forces (20 atoms, 350 three-phonon q-points): 6.1 min on 16 vCPUs (AMD EPYC).", "Together these used 107 vCPU-hours."]}}